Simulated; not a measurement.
{"formula": "Pm6ZnSi2S14", "space_group": "P3", "property": "refractive index and optical absorption", "method": {"name": "r²SCAN by independent particles, moved to HSE06's gap, without excitons, local fields, phonons or spin–orbit coupling", "program": "our DFT code", "known_error": "We have no test with 4f electrons held in the core, and in our tests on 54 other crystals with direct gaps over 1.2 eV, it missed the refractive index measured below the gap by 3% on average."}, "notes": ["The 4f electrons of Pm are held in the core, so every transition from or to them is missing, and the real crystal can absorb light below these onsets.", "The onsets share the error of HSE06's gap. In our tests on six semiconductors with 4f electrons in the core, HSE06's gap was narrower than the measured one, mostly an edge of absorption, by 0.35 eV on average and by up to 0.6.", "Coordinates of k are in the reciprocal axes of the conventional cell.", "The remaining notes are on the crystal's structure and ground state.", "Pm is calculated as trivalent, with its 4f electrons held in the core, so their moment and levels are left out. Its PAW file is pslibrary's, regenerated with an added f projector that was set by agreement with VASP.", "The gap in r²SCAN is usually too narrow, but the 4f levels that are left out, above all Pr's and Tb's, can really lie inside a wide gap, and make the real one narrower still."], "values": {"refractive_index_at_long_wavelengths": 2.53, "electronic_permittivity": 6.41, "refractive_index_at_589_nm": 2.68, "refractive_index_at_589_nm_by_polarisation": {"across c": 2.68, "along c": 2.66}, "birefringence_at_long_wavelengths": 0.014, "birefringence_at_589_nm": 0.02, "abbe_number": 14, "onset_of_direct_absorption_at_1_per_μm_eV": 3.22, "onset_above_band_gap_eV": 0.43, "onset_of_direct_absorption_at_10_per_μm_eV": 3.53, "direct_absorption_at_589_nm_per_μm": 0, "efficiency_of_an_ideal_solar_cell_0.5_μm_thick_by_direct_absorption_percent": 3.6}, "structure": {"cell": {"a": 10.117, "c": 5.703}, "sites": [["Pm", "3d", 0.1243, 0.356, 0], ["Pm", "3d", 0.3572, 0.232, 0.4954], ["Zn", "1a", 0, 0, 0.7508], ["Si", "1b", "1/3", "2/3", 0.4151], ["Si", "1c", "2/3", "1/3", 0.907], ["S", "1b", "1/3", "2/3", 0.7818], ["S", "1c", "2/3", "1/3", 0.2744], ["S", "3d", 0.0868, 0.2454, 0.5261], ["S", "3d", 0.1117, 0.5885, 0.2704], ["S", "3d", 0.2466, 0.1617, 0.0045], ["S", "3d", 0.5233, 0.1114, 0.7643]], "relaxed_in": "r²SCAN", "starting_structure": "a guess, made by putting other elements into another crystal's structure, and relaxing or resizing it with learned potentials"}, "ground_state": {"method": "r²SCAN", "program": "our DFT code", "energy_above_hull_meV_per_atom": 0, "magnetic_order_without_4f_moments": "none"}, "notes_on_the_results": {"notes": ["Every transition is moved up by 0.56 eV, which makes the least direct gap 2.89 eV, as in HSE06. The band gap in HSE06 is 2.79 eV, and without phonons nothing is absorbed between the two.", "The transition across r²SCAN's least direct gap, at a point near k = (0.43, 0.12, 0), is weak: its Kane energy 2|p|²/m is 0.04 eV, as a mean over polarisations (0.05 across c and 0.00 along c). The first transition at that point whose mean Kane energy is 1 eV or more lies 1.04 eV higher.", "Direct absorption that is under 1 per μm, but can still matter in a thick piece, begins at the least direct gap of 2.89 eV.", "Some polarisation reaches 1 per μm at 3.04 eV, and at 3.48 eV all of them do, a spread of 0.45 eV. By axis, it is first reached at 3.04 eV across c and 3.48 eV along c.", "Up to 10 eV, the mean ε₂, smoothed by 0.1 eV, has a peak of 12 at 6.1 eV.", "Sunlight (AM1.5G) offers 3.2 mA/cm² above the band gap of 2.79 eV, of which a film 500 nm thick on a mirror, with no reflection at its front, absorbs 1.6 by direct transitions. With only the radiative loss of a perfect absorber with that gap, a film's efficiency would be 3.6%."]}, "run_times": {"this_property": ["Our DFT code, HSE06 single point with band energies (23 atoms, 24 k-points, bands at 2 k-points): 8.9 min on 16 vCPUs (Intel Xeon).", "Our DFT code, r²SCAN single point with independent-particle optics (23 atoms, 36 k-points, 210 bands, k·p interpolation between the k-points): 2.5 min on 4 vCPUs (Intel Xeon).", "Our DFT code, r²SCAN single point with independent-particle optics (23 atoms, 36 k-points, 1 k-point for the optics, 68 empty bands): 66 s on 4 vCPUs (Intel Xeon).", "Together these used 2.6 vCPU-hours."]}}